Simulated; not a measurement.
{"material": "amorphous P₁₂Ge₁₁As₉Se₆₈", "nominal_atomic_percent": {"As": 9.0, "Ge": 11.0, "P": 12.0, "Se": 68.0}, "how_its_cells_were_made": "A learned potential (a NEP) cooled 6 melts of about 100 atoms (starting temperature 1200 K) at 0.7 K/ps, under 0.3 GPa, and another, PET-MAD, annealed them. VASP, in r²SCAN+rVV10 without spin, then relaxed each glass's atoms and volume at 0 K. The melts were cooled under a load, which was chosen to bring six trial glasses near their measured densities. So fast a quench leaves more disorder than a real glass has, and the composition may really crystallise or unmix.", "cell": "Number 2 of 6. One cell's values scatter about the glass's.", "atoms_in_the_cell": {"As": 9, "Ge": 11, "P": 13, "Se": 70}, "structure": {"method": "A learned potential's quench, last relaxed in r²SCAN+rVV10 by our DFT code.", "cubic_cell_side_angstrom": 14.367, "positions_angstrom": {"As": [[11.85, 8.52, 14.36], [0.73, 2.34, 6.48], [8.45, 14.07, 6.72], [5.01, 13.2, 5.42], [3.93, 8.45, 3.56], [3.83, 4.34, 7.92], [11.55, 12.49, 11.88], [7.62, 8.56, 3.98], [2.84, 5.29, 12.58]], "Ge": [[5.22, 9.97, 12.68], [6.28, 6.67, 12.6], [2.49, 1.82, 12.06], [3.38, 5.08, 4.08], [9.76, 3.21, 5.99], [3.56, 11.26, 8.09], [11.14, 3.06, 3.28], [9.2, 8.12, 6.96], [0.1, 11.93, 6.98], [0.36, 11.44, 3.95], [13.73, 12.56, 0.94]], "P": [[8.31, 12.13, 3.98], [12.49, 2.8, 8.33], [4.12, 13.29, 12.82], [8.55, 3.82, 12.97], [8.27, 0.92, 2.73], [6.57, 1.84, 1.57], [5.89, 3.91, 10.8], [13.63, 1.87, 0.87], [9.54, 0.9, 11.74], [4.38, 1.73, 4.09], [11.99, 8.45, 9.07], [13.75, 3.03, 12.02], [2.44, 11.6, 2.83]], "Se": [[2.44, 3.77, 10.7], [5.55, 12.21, 8.99], [12.51, 0.05, 1.78], [4.96, 4.99, 5.83], [2.93, 2.16, 7.5], [3.99, 0.3, 11.0], [8.18, 4.21, 10.79], [5.25, 6.11, 10.52], [1.74, 12.73, 8.51], [3.15, 9.15, 9.08], [13.59, 11.9, 13.04], [7.79, 1.59, 13.1], [11.63, 7.49, 2.17], [6.39, 11.28, 14.27], [10.26, 13.82, 13.38], [9.9, 9.19, 9.05], [5.89, 9.74, 2.84], [12.42, 7.37, 7.13], [13.37, 3.43, 2.52], [5.17, 14.13, 7.71], [11.54, 1.82, 5.3], [9.8, 2.13, 1.54], [2.95, 14.27, 4.81], [13.0, 10.84, 2.41], [2.4, 9.45, 1.96], [5.92, 3.27, 8.61], [10.3, 10.44, 12.16], [8.51, 13.16, 1.89], [9.35, 10.16, 3.38], [10.64, 6.56, 13.47], [1.84, 6.57, 6.94], [7.26, 9.3, 6.31], [3.34, 11.25, 11.98], [4.89, 0.44, 2.28], [9.87, 6.11, 1.32], [1.48, 6.5, 4.63], [14.07, 4.28, 7.56], [0.03, 6.2, 10.25], [11.1, 8.63, 5.62], [12.16, 6.86, 10.68], [0.52, 9.92, 5.78], [12.17, 2.77, 13.7], [7.76, 1.94, 6.07], [3.12, 2.46, 14.28], [13.88, 0.99, 8.14], [12.52, 11.83, 8.38], [4.47, 6.38, 2.4], [1.74, 12.89, 1.12], [4.16, 10.99, 5.81], [8.34, 5.95, 7.39], [11.98, 2.94, 10.5], [8.66, 13.82, 10.2], [6.57, 9.43, 10.8], [1.48, 7.18, 11.86], [0.28, 0.93, 12.0], [8.08, 8.13, 12.08], [3.89, 7.69, 7.37], [6.39, 13.06, 12.74], [10.14, 0.04, 8.39], [10.0, 13.14, 5.1], [9.96, 4.87, 4.27], [10.12, 4.43, 7.99], [10.12, 10.21, 0.11], [2.52, 2.96, 3.47], [13.96, 13.36, 5.17], [6.77, 4.86, 14.08], [6.24, 3.56, 2.91], [4.6, 7.95, 13.76], [13.38, 10.11, 9.73], [1.51, 4.18, 14.28]]}}, "density": {"method": "The volume that VASP's r²SCAN+rVV10 gave after the learned potential's quench.", "known_error": "It was about 4% under the measured density in 32 chalcogenide glasses and films.", "g_per_cm3": 4.15}, "thermal_conductivity": {"method": "Calculated by the harmonic theory of Allen and Feldman, in r²SCAN+rVV10 without spin, by our plane-wave PAW DFT code. That relaxed the cell's atoms again at its volume, to 0.003 eV/Å, and found its force constants by perturbation theory, at 300 eV and Γ. They were interpolated to 4×4×4 wavevectors, with the long-ranged forces of the Born charges. A mode's diffusivity sums its couplings to the others by the heat flux, and we gave that sum's delta function a Gaussian's standard deviation of 0.4 meV, which is four spacings of the lower half of the modes. The modes have Bose–Einstein statistics, and the structure is frozen at every temperature. Anharmonicity, the long free paths of sound waves, any electrons' heat and a film's interfaces are left out.", "known_error": "It usually reads low, and it failed its check on changes. For about 35 chalcogenide glasses and films at room temperature, it gave a median of about 0.75 of the measured value, and 0.6 to 1.15 for eight in ten. Most bulk selenides read about 0.7, as did Ge₂Sb₂Te₅, the best-measured film, while one laboratory's films and two Te-rich glasses mostly read high. It followed the changes among bulk Ge–Ga–Se glasses, but among like tellurides it did worse than assuming none. Other temperatures are unchecked, and many such glasses soften or crystallise below 600 K.", "at_300_k_w_per_m_k": 0.15, "along_x_y_and_z_at_300_k_w_per_m_k": [0.125, 0.186, 0.139], "by_temperature_w_per_m_k": {"100 K": 0.137, "150 K": 0.144, "200 K": 0.147, "250 K": 0.149, "300 K": 0.15, "400 K": 0.151, "500 K": 0.152, "600 K": 0.152}}, "dielectric_response": {"method": "Perturbation theory in r²SCAN+rVV10 by our DFT code, on one shifted k-point, with the ions' part from the harmonic modes at Γ. One soft mode can dominate that part in a cell.", "known_error": "These weren't checked against measurements, and defect levels in a quenched cell's gap can inflate them. In 99 chalcogenide cells the electronic constant was a median 6% above that of a method in VASP, and the static one 9%.", "electronic_dielectric_constant": 7.65, "static_dielectric_constant": 11.1, "mean_born_charges_e": {"As": 1.76, "Ge": 2.45, "P": 1.29, "Se": -0.85}}, "run_times": ["r²SCAN+rVV10 relaxation, perturbation theory with a field and Allen–Feldman sums in our DFT code (103 atoms): 1,115 s on 16 vCPUs (AMD EPYC)."]}